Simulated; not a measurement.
{"formula": "Mg2P2O7", "space_group": "P2_1/c", "property": "surface energy and band edges", "of": {"face": "(0 0 1)", "termination": "O, with O (out of MgO3) at 0.43 Å, P at 1.02 Å, O at 1.69 Å, MgO2 (out of MgO3) at 2.20 Å and Mg at 2.76 Å beneath it as cut"}, "method": {"name": "r²SCAN on a slab", "program": "dft"}, "notes": ["The cut isn't flat, but goes round some atoms.", "The cut breaks 17.3 Mg–O (2.01 to 2.14 Å) bonds per nm², for the two new faces together.", "The slab is bare and stoichiometric. A learned potential (PET-OMat) chose its cut and starting positions, from which r²SCAN relaxed it, with its middle held.", "The remaining notes are on the crystal's structure and ground state.", "The gap in r²SCAN is typically 20 to 30% too narrow, by our tests."], "caution": "Some of these results are doubtful; see the notes after them.", "structure": {"cell": {"a": 6.954, "b": 8.29, "c": 9.07, "beta": 113.76}, "sites": [["Mg", "4e", 0.1967, 0.06, 0.3235], ["Mg", "4e", 0.2677, 0.0703, 0.8904], ["P", "4e", 0.0304, 0.7258, 0.9665], ["P", "4e", 0.4422, 0.732, 0.2589], ["O", "4e", 0.019, 0.0902, 0.6563], ["O", "4e", 0.0526, 0.6114, 0.3959], ["O", "4e", 0.124, 0.236, 0.4529], ["O", "4e", 0.2501, 0.6702, 0.0992], ["O", "4e", 0.3782, 0.2412, 0.2965], ["O", "4e", 0.3848, 0.6103, 0.811], ["O", "4e", 0.4774, 0.5974, 0.3816]], "relaxed_in": "r²SCAN", "starting_structure": "a calculated one from the Materials Project", "slab": {"atoms": 88, "thickness_A": 16.6, "surface_cell": {"a": 6.95, "b": 8.29, "gamma": 90.0}}}, "values": {"surface_energy_J_per_m2": null, "ionisation_energy_eV": null, "electron_affinity_eV": null}, "ground_state": {"method": "r²SCAN", "program": "dft", "energy_above_hull_meV_per_atom": 0, "magnetic_order": "none"}, "notes_on_the_results": {"notes": ["More than 3.5 Å below the face, neighbouring atoms move 0.6 Å against each other as the slab relaxes, so it may no longer be a piece of this crystal. So its figures are unreliable, and none is given as a value."], "on_the_method": {"known_error": "None applies, since it gives no value."}}, "run_times": {"this_property": ["The learned potential PET-OMat, first guess at the structure, which DFT may not use (44 atoms): 11 s on 4 vCPUs (AMD EPYC).", "The learned potential PET-OMat, screening and relaxations of candidate slabs, 4 runs: from 3.6 min (at most 128 atoms, 1 face) to 29 min (at most 200 atoms, 10 faces) on 16 vCPUs (AMD EPYC), summing to 44 min.", "r²SCAN relaxation in a fixed cell, 5 runs (cell with vacuum): from 21 s (88 atoms, 6 k-points, 5 steps) to 72 s (176 atoms, 4 k-points, 7 steps) on 16 vCPUs (AMD EPYC), summing to 3.5 min.", "r²SCAN single point, 10 runs: from 6 s (44 atoms, 3×3×3 k-mesh) to 69 s (132 atoms, 9 k-points, cell with vacuum) on 16 vCPUs, summing to 3.6 min.", "r²SCAN single point with band energies, 2 runs (cell with vacuum): 1.9 min (176 atoms, 6 k-points, bands at 14 k-points) and 2.0 min (132 atoms, 9 k-points, bands at 20 k-points) on 16 vCPUs.", "r²SCAN single point with band energies, 2 runs (44 atoms, bands at 1 k-point): 25 s (12 k-points) and 32 s (20 k-points) on 4 vCPUs (Intel Xeon).", "HSE06 single point with band energies (44 atoms, 12 k-points, bands at 1 k-point): 19 s on 16 vCPUs (AMD EPYC).", "HSE06 single point, 2 runs (4 k-points, cell with vacuum): 48 s (88 atoms) and 3.0 min (132 atoms) on 16 vCPUs (AMD EPYC).", "Together these used 16 vCPU-hours.", "These runs were for 3 cuts of its faces together."]}}